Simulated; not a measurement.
{"formula": "YZnAsO", "space_group": "P4/nmm", "property": "elastic stiffness", "method": {"name": "r²SCAN, from the stresses under strains of about 1% with the atoms relaxed, at 0 K", "program": "dft", "known_error": "In our tests of r²SCAN on semiconductors and insulators without moments, the bulk modulus was typically 6% from the measured one (167 crystals), and the shear modulus 4%, mostly too high (57)."}, "notes": ["The constants are the independent ones, in Voigt's notation, with x along a and y in the plane of a and b.", "The first three moduli are a polycrystal's, as Hill's means of Reuss's and Voigt's bounds, and they give the sound speeds and the Debye temperature. The hydrostatic bulk modulus is a single crystal's, in the limit of zero pressure. The minimum conductivity is Cahill's estimate of what vibrations alone would carry in the same solid fully disordered, at high temperature, and isn't the crystal's.", "An elastically stable crystal can still have unstable vibrations.", "The remaining notes are on the crystal's structure and ground state.", "The gap in r²SCAN is typically 20 to 30% too narrow, by our tests."], "structure": {"origin_choice": 2, "cell": {"a": 3.938, "c": 8.88}, "sites": [["Y", "2c", 0.25, 0.25, 0.3783], ["Zn", "2a", 0.75, 0.25, 0], ["As", "2c", 0.25, 0.25, 0.8197], ["O", "2b", 0.75, 0.25, 0.5]], "relaxed_in": "r²SCAN", "starting_structure": "a calculated one from the Materials Project"}, "values": {"bulk_modulus_GPa": 83.0, "shear_modulus_GPa": 38.9, "young_modulus_GPa": 101, "poisson_ratio": 0.3, "elastically_stable": true, "elastic_constants_GPa": {"C11": 197, "C12": 37.6, "C13": 42.6, "C33": 122, "C44": 21.7, "C66": 44.5}, "density_g_per_cm3": 5.91, "hydrostatic_bulk_modulus_GPa": 81.2, "bulk_modulus_bounds_GPa": [81.2, 84.7], "shear_modulus_bounds_GPa": [33.9, 43.9], "universal_anisotropy_index": 1.5, "bulk_over_shear_modulus": 2.13, "young_moduli_along_x_y_z_GPa": [180, 180, 107], "linear_compressibilities_along_x_y_z_per_TPa": [3.18, 3.18, 5.96], "longitudinal_sound_speed_km_per_s": 4.77, "transverse_sound_speed_km_per_s": 2.56, "mean_sound_speed_km_per_s": 2.86, "debye_temperature_K": 330, "minimum_lattice_thermal_conductivity_W_per_m_K": 0.83}, "ground_state": {"method": "r²SCAN", "program": "dft", "energy_above_hull_meV_per_atom": 0, "magnetic_order": "none"}, "run_times": {"this_property": ["r²SCAN relaxation in a fixed cell for the elastic constants, 5 runs (8 atoms, 128 k-points): from 11 s (2 steps) to 24 s (4 steps) on 4 vCPUs, summing to 89 s."]}}